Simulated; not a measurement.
{"molecule": "RuOF2", "what": "How difluorooxoruthenium ionises, takes up an electron and breaks into ions, in the gas", "formula": "F2ORu", "about": "Each species is calculated as one molecule in vacuum, in its lowest form found. Molecules are chosen to fill series, and some have never been made.", "series": ["The ions of MOF2, in the gas", "The ions of Ru(O)X2, in the gas", "The ions of RuOₙF2, in the gas", "The ions of RuOFₙ, in the gas", "Ions by the loss of O from MOF2, in the gas", "Ions by the loss of O from Ru(O)X2, in the gas", "Ions by the loss of O from RuOₙF2, in the gas", "Ions by the loss of O from RuOFₙ, in the gas", "Ions by the loss of F from MOF2, in the gas", "Ions by the loss of X from Ru(O)X2, in the gas", "Ions by the loss of F from RuOₙF2, in the gas", "Ions by the loss of F from RuOFₙ, in the gas"], "method": {"program": "PySCF 2.15.1, with density fitting. Our own code converges most of its orbitals, by direct minimisation, moves the atoms, and does some of its sums in a faster order.", "structures": "Relaxed in ωB97X-D3(BJ) and def2-TZVP (def2-SVP on C and H past 12 atoms), with core potentials beyond Kr, and with diffuse s and p functions for an anion. Differences of its forces gave the harmonic vibrations. Hirshfeld's charges and spins rest on spherical, spin-restricted Hartree–Fock atoms in their ground configurations, with fractional fillings.", "search": "A neutral's shapes, conformers and spins were searched with the learned potential OrbMol-v2, and then with DFT. Each ion was relaxed in its likely spins, first in def2-SVP, from the neutral's structure, from forms that the potential proposed and, with up to 8 atoms, from stretched and bent ones. It's the lowest form that any start reached, even if its bonds changed. Other isomers weren't searched for, and may lie lower.", "energies": "Differences of single points on those structures, with all electrons and scalar relativity (X2C), in x2c-TZVPPall with diffuse s, p and d functions (on H, x2c-TZVPall with a diffuse s). Each electronic state is the lowest found in ωB97X-D3(BJ), and the other methods start from it. Open shells are unrestricted, and so is a singlet where that was found to lower it. The main method is ωB97M-V, whose VV10 term is added after convergence, and B2GP-PLYP is a double hybrid. Each species has the spin that is lowest in ωB97M-V, unless all three other functionals put another lower. PBE0, and r²SCAN more so, tend to spread a hole or an extra electron too widely, which makes such ions too stable. An anion counts only if it holds its electron, in ωB97M-V and at its own structure, since the energy of one that doesn't depends on the basis.", "CCSD(T)": "On BHandHLYP's determinant of the same state, in x2c-QZVPPall with diffuse s to f functions (on H, x2c-TZVPPall with diffuse s and p). The empty orbitals are cut to the natural ones with fillings over about 10⁻⁴, and MP2 adds the rest. The valence is correlated, with the outer core of groups 1 to 12 and the filled d shell of groups 13 and 14. It isn't extrapolated to a complete basis.", "shared_terms": "Every method's value includes the same spin–orbit shift, from two-component X2C with Boettger's screening, in a split-valence basis, with 30% exact and 70% non-collinear Slater exchange, whose spin part is scaled where a transition metal's spin would otherwise change. In tests that scaling itself lowered a state by up to 0.14 eV (2% of an ionisation energy), and which states had it isn't recorded. The shift can also miss much of a degenerate level's lowering, which matters most in small radicals of heavy metals. Adiabatic values and thresholds are for 0 K, with the same unscaled zero-point energies. Vertical ones have none. An affinity is positive where the anion lies below the neutral.", "neutrals_whose_search_was_refined_in_PBE0-D3(BJ)_in_dft": ["RuF2"]}, "checks_against_measurements": ["On 24 measured vertical ionisation energies of transition metals' compounds (d⁰ and d¹⁰ halides and oxides, metallocenes and two carbonyls), ωB97M-V is off by a mean of 0.22 eV (2.3%), which passes the limit of 5% that was set beforehand, as do its trends. It had no case like this one, so this counts as unchecked.", "On 23 measured adiabatic ionisation energies of transition metals' compounds (small oxides, carbonyls, Cp compounds and three monofluorides), ωB97M-V is off by a mean of 0.22 eV (2.9%), which passes the limit of 5% that was set beforehand, as do its trends. It had no case like this one, so this counts as unchecked.", "On 36 measured adiabatic electron affinities of transition metals' compounds (mostly oxides and carbonyls, with only two halides), ωB97M-V is off by a mean of 0.20 eV (9.8%), which passes the limit of 12% that was set beforehand, as do its trends. It had no case like this one, so this counts as unchecked.", "On 14 measured vertical detachment energies (two thirds of them of metal halides' closed-shell anions), ωB97M-V is off by a mean of 0.13 eV (2.7%), but that is too few to judge. It gave no value for 1 more. Its mean signed error is -2.0%, and its largest is 0.22 eV. Its differences between related molecules are 17% off, and 5 of the 5 that are clearly not zero have the right sign. The other methods' mean errors are PBE0-D3(BJ) 11.1% on 14, r²SCAN-D4 15.0% on 14, B2GP-PLYP-D3(BJ) 5.4% on 14, CCSD(T) 1.2% on 14.", "On 16 measured thresholds of dissociative ionisation (of halomethanes, three hydrides and three carbonyls), ωB97M-V is off by a mean of 0.25 eV (2.1%), which passes the limit of 3% that was set beforehand, as do its trends. It had no case like this one, so this counts as unchecked.", "Vertical affinities and the other thresholds have no check of their own."], "check_of_the_search": "120 of these molecules, of up to 25 atoms, were drawn at random and calculated again from other starts, with twice the search. Of 63 main-group ones, 59 kept their ionisation energies and adiabatic affinity within 0.05 eV (about 0.5% of an ionisation energy), and in 1 a value changed by over 0.2 eV or only one search found the ion. Of 57 with a transition metal, 54 kept their ionisation energies and adiabatic affinity within 0.05 eV (about 0.5% of an ionisation energy), and in none a value changed by over 0.2 eV or only one search found the ion.", "check_in_a_second_code": "Psi4 1.11 repeated ωB97M-V's single points for 56 small molecules drawn at random, from its own first guess and with no search for the electronic state. Of 99 adiabatic ionisation energies and affinities, 88 agree within 0.02 eV (about 0.2% of an ionisation energy, or 1% of an affinity), and 9 differ by over 0.1 eV. In 8 of those Psi4's total energies are the higher, as they would be if it stopped in a higher state. The median difference is 0.3 meV. ", "doubts": ["Some of these results are doubtful; see the notes after them."], "ionisation": {"vertical_ionisation_energy": {"eV": {"ωB97M-V": 10.87, "PBE0-D3(BJ)": 10.66, "r²SCAN-D4": 10.31, "B2GP-PLYP-D3(BJ)": 11.14, "CCSD(T)": 10.75}, "agreement": "They agree on its sign, and span 0.83 eV (8% of ωB97M-V's).", "of_which_eV": {"spin–orbit": -0.04}}, "adiabatic_ionisation_energy": {"eV": {"ωB97M-V": 10.87, "PBE0-D3(BJ)": 10.5, "r²SCAN-D4": 10.18, "B2GP-PLYP-D3(BJ)": 10.85, "CCSD(T)": 10.79}, "agreement": "They agree on its sign, and span 0.69 eV (6% of ωB97M-V's).", "of_which_eV": {"zero-point": 0.02, "spin–orbit": 0.01}}, "the_ion's_relaxation_from_the_neutral's_structure_in_ωB97M-V_eV": -0.06, "the_orbital_that_is_emptied_in_ωB97M-V": {"percent_on": {"Ru 4d": 76, "F 2p": 10, "Ru 5s": 9}, "rms_radius_Å": 1.2, "without_that_electron_it_is_a": "doublet"}}, "attachment": {"vertical_electron_affinity": {"eV": {"ωB97M-V": 2.2, "PBE0-D3(BJ)": 2.16, "r²SCAN-D4": 1.97, "B2GP-PLYP-D3(BJ)": 1.88, "CCSD(T)": 2.02}, "agreement": "They agree on its sign, and span 0.32 eV (15% of ωB97M-V's).", "of_which_eV": {"spin–orbit": -0.01}}, "adiabatic_electron_affinity": {"eV": {"ωB97M-V": 2.64, "PBE0-D3(BJ)": 2.57, "r²SCAN-D4": 2.44, "B2GP-PLYP-D3(BJ)": 2.37, "CCSD(T)": 2.52}, "agreement": "They agree on its sign, and span 0.27 eV (10% of ωB97M-V's).", "of_which_eV": {"zero-point": 0.03, "spin–orbit": -0.01}}, "anion's_vertical_detachment_energy": {"eV": {"ωB97M-V": 2.91, "PBE0-D3(BJ)": 2.71, "r²SCAN-D4": 2.54, "B2GP-PLYP-D3(BJ)": 2.63, "CCSD(T)": 2.85}, "agreement": "They agree on its sign, and span 0.37 eV (13% of ωB97M-V's).", "of_which_eV": {"spin–orbit": -0.03}}, "the_ion's_relaxation_from_the_neutral's_structure_in_ωB97M-V_eV": -0.42, "the_extra_electron's_orbital_in_the_relaxed_anion_in_ωB97M-V": {"percent_on": {"Ru 4d": 76, "Ru 5s": 16, "F 2p": 4}, "rms_radius_Å": 1.3, "without_that_electron_it_is_a": "triplet"}}, "breaking": {"a_threshold_is": "The least energy that an electron has to bring, for two parts at rest in their lowest forms. An ion can appear later than that, since no barrier or rate of breaking is calculated, and attachment happens only at the molecule's resonances, which aren't calculated either. A negative threshold means that the step gives out energy. To break a bond into neutrals or an ion pair, an electron usually has to excite the molecule first, which can take several eV more than the energy given. Only the breaks that are listed were calculated, and another, such as one within a ligand or the loss of H2 or HX, may need less.", "breaks": [{"parts": [{"species": "RuF2", "name": "ruthenium difluoride", "spins": {"RuF2": "quintet", "RuF2⁺": "quartet", "RuF2⁻": "quartet"}, "in_ωB97M-V_eV": {"adiabatic ionisation energy": 10.29, "adiabatic electron affinity": 2.02}}, {"species": "O", "name": "oxygen atom", "spins": {"O": "triplet", "O⁺": "quartet", "O⁻": "doublet"}, "in_ωB97M-V_eV": {"adiabatic ionisation energy": 13.79, "adiabatic electron affinity": 1.47}}], "thresholds": [{"bond dissociation energy at 0 K": "RuOF2 → RuF2 + O", "eV": {"ωB97M-V": 3.99, "PBE0-D3(BJ)": 3.92, "r²SCAN-D4": 4.46, "B2GP-PLYP-D3(BJ)": 4.44, "CCSD(T)": 4.27}, "agreement": "They agree on its sign, and span 0.54 eV (14% of ωB97M-V's).", "of_which_eV": {"zero-point": -0.09, "spin–orbit": -0.02}}, {"dissociative ionisation": "e⁻ + RuOF2 → RuF2⁺ + O + 2 e⁻", "eV": {"ωB97M-V": 14.28, "PBE0-D3(BJ)": 14.23, "r²SCAN-D4": 14.68, "B2GP-PLYP-D3(BJ)": 14.84, "CCSD(T)": 14.76}, "agreement": "They agree on its sign, and span 0.61 eV (4% of ωB97M-V's).", "of_which_eV": {"zero-point": -0.07, "spin–orbit": -0.1}, "dissociation_energy_of_RuOF2⁺_into_these_in_ωB97M-V_eV": 3.41}, {"dissociative ionisation": "e⁻ + RuOF2 → RuF2 + O⁺ + 2 e⁻", "eV": {"ωB97M-V": 17.78, "PBE0-D3(BJ)": 17.75, "r²SCAN-D4": 18.15, "B2GP-PLYP-D3(BJ)": 18.09, "CCSD(T)": 17.77}, "agreement": "They agree on its sign, and span 0.40 eV (2% of ωB97M-V's).", "of_which_eV": {"zero-point": -0.09, "spin–orbit": -0.02}, "dissociation_energy_of_RuOF2⁺_into_these_in_ωB97M-V_eV": 6.91}, {"dissociative attachment": "e⁻ + RuOF2 → RuF2⁻ + O", "eV": {"ωB97M-V": 1.98, "PBE0-D3(BJ)": 2.09, "r²SCAN-D4": 2.58, "B2GP-PLYP-D3(BJ)": 2.44, "CCSD(T)": 2.26}, "agreement": "They agree on its sign, and span 0.60 eV (30% of ωB97M-V's).", "of_which_eV": {"zero-point": -0.1, "spin–orbit": -0.02}, "dissociation_energy_of_RuOF2⁻_into_these_in_ωB97M-V_eV": 4.62}, {"dissociative attachment": "e⁻ + RuOF2 → RuF2 + O⁻", "eV": {"ωB97M-V": 2.52, "PBE0-D3(BJ)": 2.55, "r²SCAN-D4": 2.97, "B2GP-PLYP-D3(BJ)": 3.06, "CCSD(T)": 2.88}, "agreement": "They agree on its sign, and span 0.54 eV (21% of ωB97M-V's).", "of_which_eV": {"zero-point": -0.09, "spin–orbit": -0.02}, "dissociation_energy_of_RuOF2⁻_into_these_in_ωB97M-V_eV": 5.16}, {"ion pair": "e⁻ + RuOF2 → RuF2⁺ + O⁻ + e⁻", "eV": {"ωB97M-V": 12.81, "PBE0-D3(BJ)": 12.86, "r²SCAN-D4": 13.19, "B2GP-PLYP-D3(BJ)": 13.46, "CCSD(T)": 13.37}, "agreement": "They agree on its sign, and span 0.65 eV (5% of ωB97M-V's).", "of_which_eV": {"zero-point": -0.07, "spin–orbit": -0.1}}]}, {"parts": [{"species": "RuOF", "name": "fluorooxoruthenium", "spins": {"RuOF": "doublet", "RuOF⁺": "singlet", "RuOF⁻": "quintet"}, "in_ωB97M-V_eV": {"adiabatic ionisation energy": 9.12, "adiabatic electron affinity": 1.93}}, {"species": "F", "name": "fluorine atom", "spins": {"F": "doublet", "F⁺": "triplet", "F⁻": "singlet"}, "in_ωB97M-V_eV": {"adiabatic ionisation energy": 17.43, "adiabatic electron affinity": 3.34}}], "thresholds": [{"bond dissociation energy at 0 K": "RuOF2 → RuOF + F", "eV": {"ωB97M-V": 4.13, "PBE0-D3(BJ)": 4.18, "r²SCAN-D4": 4.55, "B2GP-PLYP-D3(BJ)": 4.28, "CCSD(T)": 4.2}, "agreement": "They agree on its sign, and span 0.42 eV (10% of ωB97M-V's).", "of_which_eV": {"zero-point": -0.06, "spin–orbit": -0.01}}, {"dissociative ionisation": "e⁻ + RuOF2 → RuOF⁺ + F + 2 e⁻", "eV": {"ωB97M-V": 13.25, "PBE0-D3(BJ)": 13.35, "r²SCAN-D4": 13.75, "B2GP-PLYP-D3(BJ)": 13.21, "CCSD(T)": 13.32}, "agreement": "They agree on its sign, and span 0.54 eV (4% of ωB97M-V's).", "of_which_eV": {"zero-point": -0.05, "spin–orbit": 0.02}, "dissociation_energy_of_RuOF2⁺_into_these_in_ωB97M-V_eV": 2.39}, {"dissociative ionisation": "e⁻ + RuOF2 → RuOF + F⁺ + 2 e⁻", "eV": {"ωB97M-V": 21.56, "PBE0-D3(BJ)": 21.61, "r²SCAN-D4": 22.07, "B2GP-PLYP-D3(BJ)": 21.65, "CCSD(T)": 21.52}, "agreement": "They agree on its sign, and span 0.55 eV (3% of ωB97M-V's).", "of_which_eV": {"zero-point": -0.06, "spin–orbit": -0.01}, "dissociation_energy_of_RuOF2⁺_into_these_in_ωB97M-V_eV": 10.69}, {"dissociative attachment": "e⁻ + RuOF2 → RuOF⁻ + F", "eV": {"ωB97M-V": 2.2, "PBE0-D3(BJ)": 2.04, "r²SCAN-D4": 2.39, "B2GP-PLYP-D3(BJ)": 2.4, "CCSD(T)": 2.3}, "agreement": "They agree on its sign, and span 0.36 eV (16% of ωB97M-V's).", "of_which_eV": {"zero-point": -0.09, "spin–orbit": -0.02}, "dissociation_energy_of_RuOF2⁻_into_these_in_ωB97M-V_eV": 4.84}, {"dissociative attachment": "e⁻ + RuOF2 → RuOF + F⁻", "eV": {"ωB97M-V": 0.8, "PBE0-D3(BJ)": 0.96, "r²SCAN-D4": 1.26, "B2GP-PLYP-D3(BJ)": 0.92, "CCSD(T)": 0.85}, "agreement": "They agree on its sign, and span 0.46 eV (58% of ωB97M-V's).", "of_which_eV": {"zero-point": -0.06, "spin–orbit": -0.01}, "dissociation_energy_of_RuOF2⁻_into_these_in_ωB97M-V_eV": 3.44}, {"ion pair": "e⁻ + RuOF2 → RuOF⁺ + F⁻ + e⁻", "eV": {"ωB97M-V": 9.92, "PBE0-D3(BJ)": 10.13, "r²SCAN-D4": 10.47, "B2GP-PLYP-D3(BJ)": 9.86, "CCSD(T)": 9.98}, "agreement": "They agree on its sign, and span 0.61 eV (6% of ωB97M-V's).", "of_which_eV": {"zero-point": -0.05, "spin–orbit": 0.02}}]}], "notes": ["In ωB97M-V the lowest dissociative ionisation here is e⁻ + RuOF2 → RuOF⁺ + F + 2 e⁻, at 13.25 eV. It's the lowest in the other methods too.", "In ωB97M-V the lowest dissociative attachment here is e⁻ + RuOF2 → RuOF + F⁻, at 0.80 eV. It's the lowest in the other methods too."]}, "structures": [{"species": "RuOF2", "spin": "singlet", "⟨S²⟩_in_ωB97M-V": 0.02, "spins_relaxed": ["singlet", "triplet", "quintet"], "electronic_energies_of_other_low_spins_over_this_one_eV": {"triplet": {"ωB97M-V": 0.16, "PBE0-D3(BJ)": 0.01, "r²SCAN-D4": 0.02, "B2GP-PLYP-D3(BJ)": 0.21}}, "starts_relaxed": {"by the learned potential": 54, "by DFT": 15}, "in_ωB97X-D3(BJ)": {"parts": [{"part": "Ru", "count": 1, "Hirshfeld_charge_e": 0.74}, {"part": "O", "count": 1, "distances_Å": {"Ru–O": 1.586}, "Hirshfeld_charge_e": -0.2}, {"part": "F", "count": 2, "distances_Å": {"Ru–F": 1.842}, "Hirshfeld_charge_e": -0.27}], "angles_degrees": {"F–Ru–F": [101], "F–Ru–O": [130]}, "zero_point_energy_eV": 0.184, "harmonic_wavenumbers_cm⁻¹": "155 193 204 638 672 1106", "atoms_Å": "Ru 0.000 0.000 0.000; O 0.576 1.131 0.950; F -0.042 -1.826 0.239; F -0.808 0.148 -1.649"}}, {"species": "RuOF2⁺", "spin": "quartet", "⟨S²⟩_in_ωB97M-V": 3.76, "spins_relaxed": ["doublet", "quartet"], "electronic_energies_of_other_low_spins_over_this_one_eV": {"doublet": {"ωB97M-V": -0.04, "PBE0-D3(BJ)": 0.15, "r²SCAN-D4": 0.14, "B2GP-PLYP-D3(BJ)": 0.17}}, "starts_relaxed": {"by the learned potential": 24, "by DFT": 15}, "in_ωB97X-D3(BJ)": {"parts": [{"part": "Ru", "count": 1, "Hirshfeld_charge_e": 1.25, "Hirshfeld_spin": 2.14}, {"part": "O", "count": 1, "distances_Å": {"Ru–O": 1.626}, "Hirshfeld_charge_e": -0.05, "Hirshfeld_spin": 0.48}, {"part": "F", "count": 2, "distances_Å": {"Ru–F": 1.773}, "Hirshfeld_charge_e": -0.1, "Hirshfeld_spin": 0.19}], "angles_degrees": {"F–Ru–F": [131], "F–Ru–O": [114, 115]}, "zero_point_energy_eV": 0.201, "harmonic_wavenumbers_cm⁻¹": "139 188 270 756 817 1073", "atoms_Å": "Ru 0.000 0.000 0.000; O 0.535 1.159 1.007; F 0.200 -1.653 0.608; F -0.685 0.606 -1.518"}}, {"species": "RuOF2⁻", "spin": "doublet", "⟨S²⟩_in_ωB97M-V": 0.76, "spins_relaxed": ["doublet", "quartet", "sextet"], "electronic_energies_of_other_low_spins_over_this_one_eV": {"quartet": {"ωB97M-V": 0.3, "PBE0-D3(BJ)": 0.18, "r²SCAN-D4": 0.06, "B2GP-PLYP-D3(BJ)": 0.16}}, "starts_relaxed": {"by the learned potential": 44, "by DFT": 18}, "in_ωB97X-D3(BJ)": {"parts": [{"part": "Ru", "count": 1, "Hirshfeld_charge_e": 0.27, "Hirshfeld_spin": 0.74}, {"part": "O", "count": 1, "distances_Å": {"Ru–O": 1.655}, "Hirshfeld_charge_e": -0.45, "Hirshfeld_spin": 0.21}, {"part": "F", "count": 2, "distances_Å": {"Ru–F": 1.928}, "Hirshfeld_charge_e": -0.41, "Hirshfeld_spin": 0.02}], "angles_degrees": {"F–Ru–F": [110], "F–Ru–O": [125]}, "zero_point_energy_eV": 0.159, "harmonic_wavenumbers_cm⁻¹": "136 147 204 521 532 1024", "atoms_Å": "Ru 0.000 0.000 0.000; O 0.804 1.172 0.848; F 0.065 -1.887 0.394; F -1.127 0.326 -1.530"}}], "notes_on_the_results": {"doubts": ["ωB97M-V is 0.56 eV from CCSD(T) for e⁻ + RuOF2 → RuF2⁺ + O⁻ + e⁻ (and over 0.35 eV for 2 more thresholds), so the main value is unsure.", "CCSD(T) is unsure, since its triples move it by 1.15 eV for e⁻ + RuOF2 → RuF2 + O⁺ + 2 e⁻ (and over 0.6 eV for 6 more thresholds).", "The methods disagree on the spin of RuOF2⁺: the doublet is lower in ωB97M-V, by up to 0.04 eV. The relaxed RuOF2⁺ is taken as the quartet in every method.", "In the reference determinant of B2GP-PLYP-D3(BJ), RuOF2⁻ is a mixture of spins (⟨S²⟩ is 0.98, against 0.75 for a pure doublet), which makes B2GP-PLYP-D3(BJ) less sure.", "The methods disagree on the spin of RuOF: the quartet is lower in r²SCAN-D4, by up to 0.03 eV. The relaxed RuOF is taken as the doublet in every method.", "In the reference determinant of B2GP-PLYP-D3(BJ), RuOF is a mixture of spins (⟨S²⟩ is 0.97, against 0.75 for a pure doublet), which makes B2GP-PLYP-D3(BJ) less sure.", "The methods disagree on the spin of RuOF⁻: the singlet is lower in ωB97M-V, by up to 0.02 eV. The relaxed RuOF⁻ is taken as the quintet in every method.", "The triplet of RuOF⁻ lies too close to its quintet to be sure of its spin.", "The methods disagree on the spin of RuOF⁻: in CCSD(T) the singlet, at the neutral's structure, is 0.15 eV below the relaxed quintet that is given, in electronic energy.", "In the reference determinant of B2GP-PLYP-D3(BJ), RuOF2⁺ at the neutral's structure is a mixture of spins (⟨S²⟩ is 1.04, against 0.75 for a pure doublet), which makes B2GP-PLYP-D3(BJ) less sure.", "In the reference determinant of B2GP-PLYP-D3(BJ), RuOF2⁻ at the neutral's structure is a mixture of spins (⟨S²⟩ is 0.90, against 0.75 for a pure doublet), which makes B2GP-PLYP-D3(BJ) less sure."]}, "run_times": ["search over shapes, conformers and spins, with the learned potential OrbMol-v2, 2 runs (3 to 4 atoms): 13 to 17 s each on 4 vCPUs (AMD EPYC).", "ωB97X-D3(BJ) relaxations of a neutral species, with its vibrations, and its single points in four functionals and with spin–orbit coupling, and its ions at that structure, its Hartree–Fock orbitals and its dipole in small fields, in PySCF, 5 runs (1 to 4 atoms): 14 to 875 s each on 4 vCPUs (AMD EPYC).", "CCSD(T) in a quadruple-zeta basis, in PySCF, 6 runs (4 atoms): 143 to 619 s each on 16 vCPUs (AMD EPYC, Intel Xeon).", "search over the ions' shapes, conformers and spins, with the learned potential OrbMol-v2, 3 runs (3 to 4 atoms): 19 to 35 s each on 4 vCPUs (AMD EPYC, Intel Xeon).", "ωB97X-D3(BJ) relaxations of a cation, with its vibrations, and its single points in four functionals and with spin–orbit coupling, in PySCF, 5 runs (1 to 4 atoms): 7 to 825 s each on 4 vCPUs (AMD EPYC).", "ωB97X-D3(BJ) relaxations of an anion, with its vibrations, and its single points in four functionals and with spin–orbit coupling, in PySCF, 5 runs (1 to 4 atoms): 10 to 788 s each on 4 vCPUs (AMD EPYC, Intel Xeon).", "CCSD(T) in a quadruple-zeta basis, in PySCF, 12 runs (3 atoms): 39 to 384 s each on 8 vCPUs (AMD EPYC, Intel Xeon).", "CCSD(T) in a quadruple-zeta basis, in PySCF, 6 runs (1 atoms): 5 to 10 s each on 4 vCPUs (AMD EPYC).", "a repeat of two charges' ωB97M-V single points, for the orbital between them, in PySCF, 2 runs (4 atoms): 31 to 43 s each on 4 vCPUs (Intel Xeon)."]}